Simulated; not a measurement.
{"film": "CuAl2", "face": "θ-CuAl₂(001)", "precursor": "Cu(hfac)2", "co_reactants": ["Al(CH3CH(CH2)CH3)3"], "abbreviations": {"CH3CH(CH2)CH3": "isobutyl, C4H9", "Hhfac": "hexafluoroacetylacetone (enol), C5H2O2F6", "hfac": "hexafluoroacetylacetonate, C5HO2F6"}, "about": "A calculated cycle of thermal atomic layer deposition (ALD), in growth on one face of the film itself, so it says nothing of nucleation on another material. Its values are calculated, and use a measurement only where they say so. The precursor and the process may never have been tried, and volatility wasn't calculated. * marks an adsorbed species, (g) a gas and (s) a solid. Formulas show which atoms are joined, and no multiple bonds.", "caveat": "In rev-vdW-DF2's tests of this slab with Cl, CO and an adatom, a finer k-mesh than the energies' moved an energy of adsorption by up to 0.07 eV (5.8%), a wider cell (where the site was the same) by 0.02 eV (1.8%), and more held layers by 0.10 eV (8.0%), where the percentages are of those energies' mean size. The film is taken to be this form of the crystal, though it may grow in another, or be amorphous.", "series": ["Thermal ALD on θ-CuAl₂(001) with Al(CH3CH(CH2)CH3)3, in which the metal's precursor changes", "Thermal ALD on θ-CuAl₂(001) from Cu(hfac)2, in which the co-reactant changes", "Thermal ALD from Cu(hfac)2 and Al(CH3CH(CH2)CH3)3, in which the film or its face changes"], "conditions": "Cu(hfac)2 at 10 Pa for 2 s, then Al(CH3CH(CH2)CH3)3 at 100 Pa for 10 s, each followed by 5 s in vacuum.", "method": {"slab": "The slab was cut from the crystal at rev-vdW-DF2's lattice (a = 6.044, c = 4.870 Å), and is 7.1 Å thick, with its lowest 55% of atoms held and Al outermost. In rev-vdW-DF2 it had the lowest surface energy of 29 endings of 9 low-index faces that aren't polar, each in its smallest cell, at chemical potentials midway between those of the film's equilibria with its two neighbouring solids.", "dft": "Plane-wave PAW DFT in our DFT code. Each adsorbed fragment and each step was calculated alone on a slab about 11 to 14 Å wide. Learned potentials proposed poses and paths, and rev-vdW-DF2 gave the structures and the adsorbates' harmonic vibrations. r²SCAN+rVV10, optB88-vdW and RPBE are single points on those. optB88-vdW is close kin to rev-vdW-DF2, so their agreement shows little. RPBE has no dispersion, and can leave a molecule unbound on those structures, which acts as a false barrier to its landing, so its kinetics means little for bulky precursors.", "network": "The steps were listed by rule: the loss of each ligand, the scissions of small fragments, chosen transfers of H and of ligands, and the ways to volatile products. A step outside that list may be faster. A metal complex or silane that any of our cycles doses is taken only in the pose in which it lands, even where a step makes it on the face. Some have a form that is lower by 0.2 to about 2 eV, so such a step can be far too slow. A larger ligand breaks down only by the one or two routes that a rough search with the learned potential PET-MAD found easiest, and takes H in one order. That choice matters: for one Ru precursor, adding other cycles' carbon fragments cut the growth 7 to 600 times, and the precursor's own deposition thousands of times. The co-reactant by itself runs on all this cycle's steps, which depend on the precursor's ligands, so its own deposit, and whether growth counts as self-limited, can differ greatly between cycles on one face.", "rates": "Harmonic transition-state theory, on the adsorbates' own modes less a saddle's lowest, with those under 50 cm⁻¹ raised to that, and ideal gases with their full entropy. There's no tunnelling, and equivalent paths count once. Diffusion and a molecule's landing in its adsorbed state are assumed to have no barrier. An atom joins or leaves a solid, with no barrier, as a bare adatom. On a flat face a lone one usually lies well above the solid, so the last ligand may leave more easily at a real step or island. A metal atom can also do so with one of the face's O, as at a kink, and in a further run with one halogen. Either can give etching, which may or may not be real. Where DFT's layers of a compound film's own elements, or of Al or Zn, gather into islands, atoms also pass straight between those and the solids, which can speed etching as well as growth, though a step's values are a lone adatom's. Other atoms first have to leave theirs.", "simulation": "Our own mean-field rate equations, with 15 sites a nm² and nothing fitted to measurements, ran from the clean face for up to 100 cycles. Residues can go on building up for thousands, so even a growth that isn't marked as still changing may later fall, or stop. By-products never return, one with a metal, Si or B but no C or H leaves no faster than its vapour pressure in that functional allows (where it isn't also a reactant, and the calculated solids and 100 Pa of O2 can make it up; RPBE's is often many powers of ten above the others', and can give false etching), and the face keeps its structure. In a cycle, residues stay on top and block the face, and a solid that their chemical potentials favour is only noted. The precursor was also run by itself, on the steps that all its cycles on this face share, and once more with its metal's carbides, nitrides, oxides and phosphides free to grow and one atomic layer of the film within reach. Any carbon of its own can also become graphite, with no barrier, in a third such run, and in no other. In those three its own O, and its N except on a nitride, are crowded as its other fragments are. No other solid has a surface of its own, so the model can miss the growth of an oxide that ends a real window. The cycles ended sooner only where they repeated exactly, or were very slow to integrate. Any others are marked as still changing if their deposit varied by over 5% plus 0.005 atoms a nm² in the last 30, unless they swing. A swing's mean can depend on the time steps. The metal and each calculated compound of the film's two elements can grow, with no barrier to nucleation or to mixing, though a bare metal atom reaches a compound only through its pure solid, and one atomic layer of the earlier film can react in each cycle, or in the whole of a reactant's run by itself. Many windows rest on that depth. Bare foreign adatoms that are under 1e-20 a site name no solid, unless the face also holds islands of them, or bare carbon chains.", "crowding": "A fragment's binding weakens as in DFT's layers of it, or of one with the same two or more atoms other than H, and steeply beyond the densest, which a small cell can make too sharp for a large ligand. Any other, and NH3, is raised by the layer's spreading pressure times its van der Waals footprint, and if it's volatile by at most its binding. Any attraction in DFT's layers is left out, unless single atoms gather into islands. A gas with a calculated vapour pressure counts as volatile above 1e-4 Pa, a sharp switch that can itself start or stop the growth. Only this cycle's own layers lend their curves, so another cycle on this face may crowd the same fragment differently. A molecule that may lie on top of the layer takes almost no room, so one that evaporates slowly can pile up past a layer. A metal complex's saddle is raised as its reactants are, and any other by the mean of its two sides. There are no hydrogen bonds between unlike species, so NH3 and H2O are hindered too much. In 5678 of our rev-vdW-DF2 calculations of a fragment or a saddle in a layer of another, made after this rule was chosen, the mean rise was 0.52 eV, and 0.80 eV by this rule, whose mean error was 0.50 eV (77% of the rises' mean size). 40% of those layers were of O, CO, Cl or F, and 75% on pure metals. A full layer can jam, since a step's products need their whole size in it, which can give a false lack of growth. Growth can be very sensitive to those sizes: making one residue 7% smaller cut one cycle's a hundredfold, and giving fragments that differ only in H their own sizes, in place of one, moved some onsets by over 200 K, in several functionals alike. The model also assumes that H crowds only H, that bare metal atoms crowd only each other, that a co-reactant's own O, N, halogen, Si, B, Al or Zn species crowd only each other (but for O beside a halide or oxide precursor), and that all the rest crowd each other. In DFT's layers those groups do crowd each other. The assumption stands in for a real layer's defects and for reactions on top of it, so the groups' amounts can add up to more than a real face holds. One further run has a single group. Where a layer was calculated in two cells, and its lone fragment binds more strongly in the wider one than in the narrower, that gain is left out, as is any smaller repulsion."}, "checks_against_measurements": ["This model missed our pass mark against published processes (70% of each outcome right, and temperatures within 50 K, better than guessing their median and 75% in order). So did an earlier version, whose cases guided its changes. It ran at its own doses, on flat faces, and is fitted to no case, but wasn't built blind to any. Growth counted, self-limited or not, at any temperature that the paper tried, unless one foreign solid stayed favoured. The figures are rev-vdW-DF2's. Its new cases are too few for a pass. Of 6 processes that grew the metal, it grew it in 3, but all of those are just old cases with one more dose. In 6 that grew an oxide or a nitride, it grew no metal, but nothing else either. For 7 precursors, its temperatures of decomposition were a mean 219 K from the published ones (42% of the absolute temperature; +162 K with its sign), or 120 K (23%; +40 K) if their carbon can become graphite, against 85 K for guessing their median. Many of the published ones are only upper bounds, and one is disputed. On the old cases, which are no test of the changes, it grew the metal in 19 of the 24 that did (RPBE in 4, and rev-vdW-DF2 in 2 if every adsorbate crowds every other), and wrongly in 3 of the 11 that didn't. It was off by 78 K (16%; +58 K) in 18 lowest reported temperatures of growth, against 47 K for guessing, and by 267 K (50%; +255 K) in 8 of decomposition, or 126 K (24%; +37 K) with graphite, against 86 K. Temperatures outside 50 to 650 °C count as those ends, and without graphite 9 of the 15 precursors didn't decompose below 650 °C. Most of the processes that grew the metal burn the ligands of Ru, Rh or Ir, and none confirms the model's growth from a chloride, or of a silicide or an aluminide.", "Against the tabulated enthalpies of 26 whole reactions of 12 precursors (halides, carbonyls and RuO₄), for each molecule of precursor, the mean absolute error was 1.57 eV (47% of the mean size) in rev-vdW-DF2, 1.59 (47%) in r²SCAN+rVV10, 1.94 (57%) in optB88-vdW and 1.76 (52%) in RPBE. Every one was too far uphill in every method, so the methods' spread doesn't show this error. VASP repeated three of them in all but RPBE, and was a further 0.05 to 0.36 eV uphill (2% to 13% of the error). In rev-vdW-DF2, 93 differences between them of over 0.3 eV (5.1 on average) were 15% off, and 95% had the right sign. So rev-vdW-DF2 missed our pass mark (0.5 eV and 15%). For 3 that burn two precursors' ligands, the mean absolute error was 5.53 eV (8.9% of the mean size) in rev-vdW-DF2, 4.46 (7.1%) in r²SCAN+rVV10, 5.67 (9.1%) in optB88-vdW and 4.88 (7.8%) in RPBE. So rev-vdW-DF2 missed our pass mark (the same).", "Against 15 barriers of small molecules on Ru, Rh, Ir and NiAl, derived from measurements (three are those of functionals that match molecular beams, one of them RPBE), the mean absolute error was 0.41 eV (46% of the mean size) in rev-vdW-DF2, 0.50 (55%) in r²SCAN+rVV10, 0.35 (39%) in optB88-vdW and 0.16 (18%) in RPBE. On average rev-vdW-DF2 put the 7 from the gas 0.56 eV (77%) too low, the 5 splittings on the surface 0.29 eV (31%) too low and the 3 recombinations 0.28 eV (22%) too high. In rev-vdW-DF2, 29 differences between them of over 0.2 eV (0.87 on average) were 58% off, and 86% had the right sign. So rev-vdW-DF2 missed our pass mark (0.2 eV and 25%, with differences under 50% off and 85% right in sign). RPBE met it. Trends between faces are barely tested. No measured case had a halogen, a precursor or a large ligand, or was on Mo or a silicide.", "Against 9 binding energies of H, O and small molecules on Ru, Rh and Ir, derived from measurements, the mean absolute error was 0.33 eV (29% of the mean size) in rev-vdW-DF2, 0.49 (43%) in r²SCAN+rVV10, 0.33 (29%) in optB88-vdW and 0.29 (25%) in RPBE. In rev-vdW-DF2, all of them were too strong. RPBE's error is mostly that of NH₃ and two alkanes, which it binds too weakly or not at all. In rev-vdW-DF2, 7 differences between them of over 0.2 eV (0.61 on average) were 25% off, and 100% had the right sign. So rev-vdW-DF2 missed our pass mark (0.2 eV and 25%, with differences under 50% off and 85% right in sign). Trends between faces are barely tested. No measured case had a halogen, a precursor or a large ligand, or was on Mo or a compound."], "this_network": {"fragments": 89, "steps": {"with a saddle": 117, "with no saddle on their lowest proposed path": 1, "with an estimated top": 1, "dropped, since a fragment of theirs falls apart by itself": 2}, "layers": 15}, "how_steps_are_given": "Each functional's list is the reaction energy and the barrier (electronic, in eV), and log10 of the rate constant per second at 200, 300 and 400 °C. All are for the bare face, and count from reactants that lie apart, so crowding changes them. A rate is the constant times each reactant's coverage, and a landing's is for one site at its dose's pressure. The bonds and the prefactor are rev-vdW-DF2's, and the prefactor goes with the electronic barrier at 300 °C. The lists of fastest steps rank only scissions, chosen transfers and desorption, and not additions or most other reverse steps, which may be faster.", "cycle": {"simulation": "rev-vdW-DF2's at 400 °C", "outcome": "no growth of CuAl2, with solid C favoured; the co-reactant by itself, from the clean face, goes on depositing its own metal", "route": "A closed route for one unit of film, which doesn't run at any useful rate. It's pieced together from the commonest steps in any of that simulation's cycles, with a preference for taking up a co-reactant and for ordinary by-products.", "net": {"reaction": "Cu(hfac)2(g) + 2 Al(CH3CH(CH2)CH3)3(g) → CuAl2(s) + 3/2 CF3CHCHC(CF3)O(g) + 6 CH3C(CH2)CH3(g) + 5/2 CO(g) + H2(g) + 3 HF(g)", "electronic energy, and free energy at 200, 300 and 400 °C with each gas at 1 bar, in eV": {"rev-vdW-DF2": [4.39, -4.88, -6.63, -8.37], "r²SCAN+rVV10": [5.52, -3.75, -5.5, -7.24], "optB88-vdW": [4.66, -4.61, -6.36, -8.1], "RPBE": [1.83, -7.44, -9.19, -10.93]}, "agreement": "The functionals agree on the sign at 300 °C, where they differ by up to 3.69 eV, or 53% of its mean size.", "by_other_methods": {"about": "Enthalpy at 298 K, partly from measurement. The gases and the solid's free atoms are in each method, in Gaussians, with rev-vdW-DF2's vibrations. The atoms condense by their elements' measured enthalpies of sublimation (CRC Handbook, 2000), and a compound forms from its elements in rev-vdW-DF2. It has no spin–orbit coupling, whose lowering of a heavy atom would put deposition further downhill. No rate or simulation uses it. Against the tabulated enthalpies of 12 reductions of gaseous halides and oxides by H₂, the mean absolute error was 0.46 eV (20% of the mean size) in ωB97M-V, 0.55 (23%) in ωB97M(2) and 0.35 (15%) in CCSD(T). So ωB97M-V missed our pass mark (0.5 eV and 15%). On the 26 reactions by which the slabs' methods were checked, the mean absolute error was 0.72 eV (21% of the mean size) in ωB97M-V, 0.85 (25%) in ωB97M(2) and 0.32 (9.4%) in CCSD(T). On the 3 that burn ligands, the mean absolute error was 1.68 eV (2.7% of the mean size) in ωB97M-V, 1.68 (2.7%) in ωB97M(2) and 0.32 (2.1%) in CCSD(T) (on the 1 that gave a value). No scored case had Rh or Ir.", "enthalpy_at_25_°C_eV": {"ωB97M-V": 3.54, "ωB97M(2)": 3.15}}}, "doses": [{"dose": "Cu(hfac)2", "sum": "2/7 CuAl2(s) + Cu(hfac)2(g) + CCCHCC* → 1/7 Cu9Al4(s) + 3/2 CF3CHCHC(CF3)O(g) + 3/2 CCCCC* + 3 F* + 5/2 O*", "steps": [{"step": "Cu(hfac)2(g) → Cu(hfac)2*", "rev-vdW-DF2": [-6.16, 0.0, 3.6, 3.5, 3.5], "r²SCAN+rVV10": [-6.5, 0.0, 3.6, 3.5, 3.5], "optB88-vdW": [-6.59, 0.0, 3.6, 3.5, 3.5], "RPBE": [-3.28, 0.0, 3.6, 3.5, 3.5]}, {"step": "Cu(hfac)2* → Cu(hfac)* + hfac*, with no saddle by assumption", "note": "Many starts of Cu(hfac)2* fell apart as they relaxed on the learned potential PET-MAD, so the simulation lets it split and rejoin with no saddle, beside any path that has one. DFT didn't test that.", "reaction_energy_eV": {"rev-vdW-DF2": -1.25, "r²SCAN+rVV10": -0.97, "optB88-vdW": -1.3, "RPBE": -1.08}}, {"step": "Cu(hfac)* → Cu* + hfac*", "rev-vdW-DF2": [-0.27, 0.31, 8.9, 9.4, 9.8], "r²SCAN+rVV10": [-0.16, 0.53, 6.6, 7.5, 8.2], "optB88-vdW": [-0.4, 0.19, 10.2, 10.5, 10.7], "RPBE": [-0.18, 8.4, 9.0, 9.4], "bonds_at_the_saddle": "Cu–F 2.71 Å", "log10_prefactor": 12.2}, {"step": "hfac* → CF3CCHC(CF3)O* + O*", "times": "2", "rev-vdW-DF2": [-1.23, 0.22, 10.9, 11.3, 11.6], "r²SCAN+rVV10": [-1.44, 0.23, 10.7, 11.1, 11.5], "optB88-vdW": [-1.3, 0.18, 11.3, 11.6, 11.9], "RPBE": [-1.35, 0.21, 11.0, 11.4, 11.6], "bonds_at_the_saddle": "C–O 1.89 Å", "log10_prefactor": 13.2}, {"step": "CF3CCHC(CF3)O* → CF3CCHC(CF2)O* + F*", "times": "1/2", "rev-vdW-DF2": [-1.98, 0.35, 9.9, 10.5, 10.9], "r²SCAN+rVV10": [-1.88, 0.46, 8.7, 9.5, 10.1], "optB88-vdW": [-2.04, 0.4, 9.4, 10.1, 10.6], "RPBE": [-1.84, 0.37, 9.7, 10.3, 10.8], "bonds_at_the_saddle": "C–F 1.59 Å", "log10_prefactor": 13.6}, {"step": "CF3CCHC(CF2)O* → CF2CCHC(CF2)O* + F*", "times": "1/2", "rev-vdW-DF2": [-1.28, 0.3, 9.0, 9.6, 10.0], "r²SCAN+rVV10": [-1.03, 0.32, 8.8, 9.4, 9.9], "optB88-vdW": [-1.44, 0.28, 9.3, 9.8, 10.2], "RPBE": [-1.37, 0.33, 8.8, 9.4, 9.8], "bonds_at_the_saddle": "C–F 1.58 Å", "log10_prefactor": 12.3}, {"step": "CF2CCHC(CF2)O* → CFCCHC(CF2)O* + F*", "times": "1/2", "rev-vdW-DF2": [-1.93, 0.13, 11.1, 11.4, 11.5], "r²SCAN+rVV10": [-2.09, 0.16, 10.9, 11.1, 11.3], "optB88-vdW": [-2.04, 0.12, 11.2, 11.4, 11.6], "RPBE": [-1.94, 0.17, 10.7, 11.0, 11.3], "bonds_at_the_saddle": "C–F 1.56 Å", "log10_prefactor": 12.5}, {"step": "CFCCHC(CF2)O* → CF2CCHCCF* + O*", "times": "1/2", "rev-vdW-DF2": [-1.12, 1.16, 2.0, 4.1, 5.6], "r²SCAN+rVV10": [-1.19, 1.08, 2.9, 4.8, 6.2], "optB88-vdW": [-1.22, 1.09, 2.9, 4.8, 6.2], "RPBE": [-1.14, 1.11, 2.6, 4.6, 6.0], "bonds_at_the_saddle": "O–C 1.96 Å", "log10_prefactor": 14.4}, {"step": "CF2CCHCCF* → CCCHCCF2* + F*", "times": "1/2", "rev-vdW-DF2": [-1.98, 0.06, 11.7, 11.8, 11.9], "r²SCAN+rVV10": [-2.16, 0.0, 12.8, 12.7, 12.6], "optB88-vdW": [-2.02, 0.09, 11.4, 11.6, 11.7], "RPBE": [-1.79, 0.21, 10.1, 10.5, 10.7], "bonds_at_the_saddle": "F–C 1.41 Å", "log10_prefactor": 12.4}, {"step": "CCCHCCF2* → CCCHCCF* + F*", "times": "1/2", "rev-vdW-DF2": [-1.9, 0.27, 10.0, 10.5, 10.8], "r²SCAN+rVV10": [-1.97, 0.33, 9.4, 10.0, 10.4], "optB88-vdW": [-2.08, 0.25, 10.3, 10.7, 11.0], "RPBE": [-2.2, 0.32, 9.6, 10.1, 10.5], "bonds_at_the_saddle": "C–F 1.62 Å", "log10_prefactor": 12.9}, {"step": "CCCHCCF* → CCCHCC* + F*", "times": "1/2", "rev-vdW-DF2": [-1.38, 0.4, 9.0, 9.6, 10.1], "r²SCAN+rVV10": [-1.46, 0.5, 8.0, 8.8, 9.4], "optB88-vdW": [-1.45, 0.41, 8.8, 9.6, 10.1], "RPBE": [-1.42, 0.46, 8.3, 9.1, 9.7], "bonds_at_the_saddle": "C–F 1.57 Å", "log10_prefactor": 13.2}, {"step": "CCCHCC* → CHCC* + C2*", "times": "3/2", "rev-vdW-DF2": [0.0, 0.74, 4.8, 6.0, 7.0], "r²SCAN+rVV10": [0.17, 0.77, 4.4, 5.7, 6.7], "optB88-vdW": [-0.15, 0.67, 5.5, 6.6, 7.4], "RPBE": [0.15, 1.02, 1.8, 3.6, 4.9], "bonds_at_the_saddle": "C–C 2.37 Å", "log10_prefactor": 12.5}, {"step": "CHCC* → CCC* + H*", "times": "3/2", "rev-vdW-DF2": [0.94, 1.96, -5.8, -2.4, -0.1], "r²SCAN+rVV10": [1.07, 2.03, -6.6, -3.1, -0.6], "optB88-vdW": [0.85, 2.05, -6.7, -3.2, -0.7], "RPBE": [0.96, 2.07, -6.9, -3.4, -0.8], "bonds_at_the_saddle": "C–H 1.67 Å", "log10_prefactor": 14.8}, {"step": "CF3CCHC(CF3)O* + H* → CF3CHCHC(CF3)O*", "times": "3/2", "rev-vdW-DF2": [-0.71, 0.73, 5.5, 6.8, 7.7], "r²SCAN+rVV10": [-0.77, 0.75, 5.3, 6.6, 7.6], "optB88-vdW": [-0.64, 0.83, 4.4, 5.9, 7.0], "RPBE": [-0.64, 0.83, 4.5, 5.9, 7.0], "bonds_at_the_saddle": "C–H 1.50 Å", "log10_prefactor": 13.2}, {"step": "CF3CHCHC(CF3)O* → CF3CHCHC(CF3)O(g)", "times": "3/2", "rev-vdW-DF2": [3.29, 3.29, -14.9, -8.8, -4.6], "r²SCAN+rVV10": [3.5, 3.5, -17.1, -10.7, -6.2], "optB88-vdW": [3.53, 3.53, -17.5, -11.0, -6.4], "RPBE": [1.81, 1.81, 0.8, 4.1, 6.4], "log10_prefactor": 20.1}, {"step": "CCC* + C2* → CCCCC*", "times": "3/2", "rev-vdW-DF2": [-0.47, 1.02, 2.4, 4.3, 5.7], "r²SCAN+rVV10": [-0.62, 0.98, 2.9, 4.7, 6.0], "optB88-vdW": [-0.29, 1.1, 1.6, 3.7, 5.1], "RPBE": [-0.56, 1.1, 1.6, 3.6, 5.1], "bonds_at_the_saddle": "C–C 2.26 Å", "log10_prefactor": 13.3}, {"step": "Cu* → Cu(s)", "reaction_energy_eV": {"rev-vdW-DF2": -0.4, "r²SCAN+rVV10": -0.4, "RPBE": -0.32}}, {"step": "9/14 CuAl2(s) → 1/14 Cu9Al4(s) + Al*", "times": "4/9", "reaction_energy_eV": {"rev-vdW-DF2": 0.19, "r²SCAN+rVV10": 0.25, "optB88-vdW": 0.14, "RPBE": 0.15}}, {"step": "9/4 Cu(s) + Al* → 1/4 Cu9Al4(s)", "times": "4/9", "reaction_energy_eV": {"rev-vdW-DF2": -0.75, "r²SCAN+rVV10": -0.91, "optB88-vdW": -0.67, "RPBE": -0.72}}]}, {"dose": "Al(CH3CH(CH2)CH3)3", "sum": "1/7 Cu9Al4(s) + 2 Al(CH3CH(CH2)CH3)3(g) + 3/2 CCCCC* + 3 F* + 5/2 O* → 9/7 CuAl2(s) + 6 CH3C(CH2)CH3(g) + CCCHCC* + 5/2 CO(g) + H2(g) + 3 HF(g)", "steps": [{"step": "Al(CH3CH(CH2)CH3)3(g) → Al(CH3CH(CH2)CH3)3*", "times": "2", "rev-vdW-DF2": [-1.32, 0.0, 4.8, 4.7, 4.7], "r²SCAN+rVV10": [-1.38, 0.0, 4.8, 4.7, 4.7], "optB88-vdW": [-1.46, 0.0, 4.8, 4.7, 4.7], "RPBE": [0.31, 0.31, -4.7, -4.0, -3.4]}, {"step": "Al(CH3CH(CH2)CH3)3* → Al(CH3CH(CH2)CH3)2* + CH3CH(CH2)CH3*", "times": "2", "note": "Its lowest proposed path had no saddle. Any further barrier is the height of a pose on that path over the lowest one.", "rev-vdW-DF2": [-0.23, 9.6, 10.0, 10.3], "r²SCAN+rVV10": [-0.08, 0.19, 10.0, 10.4, 10.6], "optB88-vdW": [-0.27, 0.32, 8.7, 9.2, 9.6], "RPBE": [-0.52, 0.48, 7.0, 7.9, 8.5], "log10_prefactor": 12.1}, {"step": "Al(CH3CH(CH2)CH3)2* → Al(CH3CH(CH2)CH3)* + CH3CH(CH2)CH3*", "times": "2", "rev-vdW-DF2": [-0.12, 0.18, 10.3, 10.7, 10.9], "r²SCAN+rVV10": [-0.23, 0.08, 11.3, 11.5, 11.6], "optB88-vdW": [-0.02, 0.28, 9.3, 9.8, 10.2], "RPBE": [-0.29, 0.18, 10.3, 10.6, 10.9], "bonds_at_the_saddle": "Al–C 2.84 Å", "log10_prefactor": 12.2}, {"step": "Al(CH3CH(CH2)CH3)* → Al* + CH3CH(CH2)CH3*", "times": "2", "rev-vdW-DF2": [-0.18, 8.5, 9.2, 9.6], "r²SCAN+rVV10": [-0.03, 0.47, 7.3, 8.2, 8.8], "optB88-vdW": [-0.22, 0.37, 8.5, 9.1, 9.6], "RPBE": [-0.14, 0.5, 7.0, 7.9, 8.6], "bonds_at_the_saddle": "Al–C 2.35 Å", "log10_prefactor": 12.4}, {"step": "CH3CH(CH2)CH3* → CH3C(CH2)CH3* + H*", "times": "6", "rev-vdW-DF2": [0.27, 0.9, 4.7, 6.2, 7.2], "r²SCAN+rVV10": [0.19, 0.96, 4.0, 5.6, 6.7], "optB88-vdW": [0.22, 0.9, 4.7, 6.2, 7.2], "RPBE": [0.54, 1.03, 3.3, 5.0, 6.2], "bonds_at_the_saddle": "C–H 1.97 Å", "log10_prefactor": 14.1}, {"step": "CH3C(CH2)CH3* → CH3C(CH2)CH3(g)", "times": "6", "rev-vdW-DF2": [0.97, 0.97, 7.5, 9.2, 10.4], "r²SCAN+rVV10": [1.15, 1.15, 5.6, 7.7, 9.1], "optB88-vdW": [1.04, 1.04, 6.8, 8.6, 9.9], "RPBE": [0.12, 0.12, 13.0, 13.1, 13.1], "log10_prefactor": 17.8}, {"step": "CCCCC* → CCC* + C2*", "times": "3/2", "rev-vdW-DF2": [0.47, 1.49, -3.0, -0.3, 1.6], "r²SCAN+rVV10": [0.62, 1.59, -4.1, -1.2, 0.8], "optB88-vdW": [0.29, 1.39, -1.9, 0.6, 2.4], "RPBE": [0.56, 1.66, -4.8, -1.8, 0.3], "bonds_at_the_saddle": "C–C 2.26 Å", "log10_prefactor": 12.8}, {"step": "CCC* → C2* + C*", "times": "3/2", "rev-vdW-DF2": [0.06, 1.35, -0.6, 1.8, 3.5], "r²SCAN+rVV10": [0.17, 1.43, -1.4, 1.2, 3.0], "optB88-vdW": [0.09, 1.43, -1.4, 1.2, 3.0], "RPBE": [0.15, 1.42, -1.3, 1.3, 3.0], "bonds_at_the_saddle": "C–C 1.97 Å", "log10_prefactor": 13.7}, {"step": "1/14 Cu9Al4(s) + Al* → 9/14 CuAl2(s)", "times": "2", "reaction_energy_eV": {"rev-vdW-DF2": -0.19, "r²SCAN+rVV10": -0.25, "optB88-vdW": -0.14, "RPBE": -0.15}}, {"step": "C2* + H* → CHC*", "rev-vdW-DF2": [-0.29, 0.58, 7.1, 8.2, 8.9], "r²SCAN+rVV10": [0.48, 8.1, 9.0, 9.7], "optB88-vdW": [-0.25, 0.53, 7.6, 8.6, 9.3], "RPBE": [-0.44, 0.5, 7.9, 8.8, 9.5], "bonds_at_the_saddle": "C–H 1.76 Å", "log10_prefactor": 13.3}, {"step": "CHC* → CH* + C*", "rev-vdW-DF2": [-0.58, 0.93, 3.5, 5.2, 6.4], "r²SCAN+rVV10": [-0.64, 0.9, 3.9, 5.5, 6.7], "optB88-vdW": [-0.64, 0.95, 3.3, 5.0, 6.2], "RPBE": [-0.66, 0.93, 3.5, 5.2, 6.4], "bonds_at_the_saddle": "C–C 2.09 Å", "log10_prefactor": 13.4}, {"step": "C2* + CH* → CHCC*", "rev-vdW-DF2": [0.11, 1.4, -1.7, 0.9, 2.8], "r²SCAN+rVV10": [0.08, 1.34, -1.1, 1.4, 3.2], "optB88-vdW": [0.11, 1.47, -2.4, 0.3, 2.2], "RPBE": [-0.03, 1.47, -2.4, 0.3, 2.2], "bonds_at_the_saddle": "C–C 2.05 Å", "log10_prefactor": 13.2}, {"step": "CHCC* + C2* → CCCHCC*", "rev-vdW-DF2": [0.0, 0.73, 5.2, 6.6, 7.5], "r²SCAN+rVV10": [-0.17, 0.61, 6.5, 7.7, 8.5], "optB88-vdW": [0.15, 0.82, 4.2, 5.8, 6.9], "RPBE": [-0.15, 0.87, 3.7, 5.3, 6.5], "bonds_at_the_saddle": "C–C 2.37 Å", "log10_prefactor": 13.0}, {"step": "C* + O* → CO*", "times": "5/2", "rev-vdW-DF2": [2.1, 2.48, -13.2, -8.5, -5.3], "r²SCAN+rVV10": [2.29, 2.44, -12.7, -8.1, -5.0], "optB88-vdW": [2.22, 2.59, -14.3, -9.5, -6.1], "RPBE": [2.15, 2.65, -14.9, -10.0, -6.5], "bonds_at_the_saddle": "C–O 1.87 Å", "log10_prefactor": 13.3}, {"step": "CO* → CO(g)", "times": "5/2", "rev-vdW-DF2": [0.82, 0.82, 8.5, 10.0, 10.9], "r²SCAN+rVV10": [0.8, 0.8, 8.7, 10.1, 11.1], "optB88-vdW": [0.87, 0.87, 7.9, 9.5, 10.5], "RPBE": [0.22, 0.22, 13.0, 13.1, 13.1], "log10_prefactor": 17.1}, {"step": "F* + H* → HF*", "times": "3", "rev-vdW-DF2": [1.64, 1.66, -4.9, -1.6, 0.7], "r²SCAN+rVV10": [1.6, 1.64, -4.7, -1.5, 0.8], "optB88-vdW": [1.82, 1.84, -6.8, -3.2, -0.7], "RPBE": [1.59, 1.6, -4.2, -1.1, 1.1], "bonds_at_the_saddle": "F–H 0.95 Å", "log10_prefactor": 13.0}, {"step": "HF* → HF(g)", "times": "3", "rev-vdW-DF2": [0.2, 0.2, 12.2, 12.5, 12.7], "r²SCAN+rVV10": [0.25, 0.25, 11.6, 12.0, 12.3], "optB88-vdW": [0.2, 0.2, 12.2, 12.5, 12.7], "RPBE": [0.0, 0.0, 13.0, 13.1, 13.1], "log10_prefactor": 14.3}, {"step": "2 H* → H2*", "rev-vdW-DF2": [0.13, 0.76, 5.3, 6.6, 7.6], "r²SCAN+rVV10": [0.1, 0.66, 6.5, 7.6, 8.4], "optB88-vdW": [0.22, 0.9, 3.9, 5.5, 6.6], "RPBE": [0.07, 0.81, 4.8, 6.2, 7.2], "bonds_at_the_saddle": "H–H 1.10 Å", "log10_prefactor": 13.3}, {"step": "H2* → H2(g)", "rev-vdW-DF2": [0.05, 0.05, 11.3, 11.2, 11.2], "r²SCAN+rVV10": [0.05, 0.05, 11.3, 11.3, 11.2], "optB88-vdW": [0.06, 0.06, 11.2, 11.1, 11.1], "RPBE": [-0.01, 0.0, 12.0, 11.8, 11.6], "log10_prefactor": 11.7}]}]}, "competing_reactions": {"fastest_steps_of_each_reactant_and_ligand": {"Cu(hfac)2*": [{"step": "Cu(hfac)2* → Cu(hfac)* + hfac*, with no saddle by assumption", "values": "as above"}, {"step": "Cu(hfac)2* → Cu(hfac)* + hfac*", "rev-vdW-DF2": [-1.25, 8.5, 9.1, 9.6], "r²SCAN+rVV10": [-0.97, 0.54, 6.5, 7.5, 8.2], "optB88-vdW": [-1.3, 0.29, 9.2, 9.7, 10.1], "RPBE": [-1.08, 0.29, 9.2, 9.7, 10.1], "bonds_at_the_saddle": "Cu–O 2.83 Å", "log10_prefactor": 12.2}, {"step": "Cu(hfac)2* + H* → Cu(hfac)* + Hhfac*", "rev-vdW-DF2": [-0.64, 1.21, 0.0, 2.2, 3.8], "r²SCAN+rVV10": [-0.55, 1.15, 0.6, 2.7, 4.2], "optB88-vdW": [-0.54, 1.36, -1.6, 0.8, 2.6], "RPBE": [-0.51, 1.25, -0.4, 1.8, 3.4], "bonds_at_the_saddle": "Cu–O 2.63 Å, O–H 1.22 Å", "log10_prefactor": 12.8}, {"step": "Cu(hfac)2* → Cu(hfac)2(g)", "rev-vdW-DF2": [6.16, 6.16, -45.8, -34.4, -26.3], "r²SCAN+rVV10": [6.5, 6.5, -49.5, -37.4, -28.9], "optB88-vdW": [6.59, 6.59, -50.5, -38.2, -29.6], "RPBE": [3.28, 3.28, -15.1, -9.0, -4.8], "log10_prefactor": 19.8}], "Al(CH3CH(CH2)CH3)3*": [{"step": "Al(CH3CH(CH2)CH3)3* → Al(CH3CH(CH2)CH3)2* + CH3CH(CH2)CH3*", "values": "as above"}, {"step": "Al(CH3CH(CH2)CH3)3* → Al(CH3CH(CH2)CH3)3(g)", "rev-vdW-DF2": [1.32, 1.32, 5.2, 7.5, 9.1], "r²SCAN+rVV10": [1.38, 1.38, 4.5, 6.9, 8.6], "optB88-vdW": [1.46, 1.46, 3.7, 6.3, 8.0], "RPBE": [-0.31, 0.0, 13.0, 13.1, 13.1], "log10_prefactor": 19.1}], "hfac*": [{"step": "hfac* → CF3CCHC(CF3)O* + O*", "values": "as above"}, {"step": "hfac* → CF2C(O)CHC(CF3)O* + F*", "rev-vdW-DF2": [-1.74, 0.4, 9.0, 9.8, 10.4], "r²SCAN+rVV10": [-1.78, 0.28, 10.4, 10.9, 11.3], "optB88-vdW": [-1.8, 0.46, 8.4, 9.3, 10.0], "RPBE": [-1.77, 0.38, 9.3, 10.0, 10.6], "bonds_at_the_saddle": "C–F 1.66 Å", "log10_prefactor": 13.3}, {"step": "hfac* → CF3C(O)CC(CF3)O* + H*", "rev-vdW-DF2": [0.95, 2.13, -8.1, -4.3, -1.7], "r²SCAN+rVV10": [0.96, 2.1, -7.8, -4.1, -1.5], "optB88-vdW": [0.93, 2.2, -8.9, -5.0, -2.3], "RPBE": [0.8, 2.04, -7.2, -3.6, -1.1], "bonds_at_the_saddle": "C–H 1.75 Å", "log10_prefactor": 14.4}], "CH3CH(CH2)CH3*": [{"step": "CH3CH(CH2)CH3* → CH3C(CH2)CH3* + H*", "values": "as above"}]}, "the_precursor_alone": {"about": "One dose and purge of the precursor on the clean face at 400 °C, in rev-vdW-DF2's simulation.", "gases_given_off_less_taken_up_per_nm2": {"Cu(hfac)2(g)": -1.6, "CF2CCHCCF(g)": 0.08, "H2(g)": 0.0071}, "left_on_each_nm2": {"F*": 7.8, "O*": 2.7, "Al(hfac)*": 2.0, "Al*": 1.6, "CCCHCC*": 1.2, "Cu*": 0.079}, "one_of_its_routes": "3 CuAl2(s) + Cu(hfac)2(g) → 4 CuAl(s) + 2 Al(hfac)*", "steps": [{"step": "Cu(hfac)2(g) → Cu(hfac)2*", "values": "as above"}, {"step": "Cu(hfac)2* → Cu(hfac)* + hfac*, with no saddle by assumption", "values": "as above"}, {"step": "Cu(hfac)* → Cu* + hfac*", "values": "as above"}, {"step": "Cu* → Cu(s)", "values": "as above"}, {"step": "CuAl2(s) → CuAl(s) + Al*", "times": "3", "reaction_energy_eV": {"rev-vdW-DF2": 0.12, "r²SCAN+rVV10": 0.16, "optB88-vdW": 0.06, "RPBE": 0.08}}, {"step": "Al* + hfac* → Al(hfac)*", "times": "2", "rev-vdW-DF2": [0.67, 0.75, 4.9, 6.4, 7.5], "r²SCAN+rVV10": [0.45, 0.75, 4.9, 6.4, 7.5], "optB88-vdW": [0.78, 0.83, 4.1, 5.7, 6.9], "RPBE": [0.7, 0.77, 4.8, 6.3, 7.3], "bonds_at_the_saddle": "Al–O 2.70 Å", "log10_prefactor": 13.0}, {"step": "Cu(s) + Al* → CuAl(s)", "reaction_energy_eV": {"rev-vdW-DF2": -0.51, "r²SCAN+rVV10": -0.64, "optB88-vdW": -0.46, "RPBE": -0.46}}]}, "by_thermodynamics": {"about": "Each reactant's most favourable overall reaction by itself or with the film, whatever its rate, among the calculated solids and this network's gases, by rev-vdW-DF2's free energy at 300 °C.", "Cu(hfac)2": {"reaction": "21 CuAl2(s) + Cu(hfac)2(g) → 4/3 Al2O3(s) + 10/3 Al4C3(s) + 4 AlF3(s) + 22 CuAl(s) + H2(g)", "electronic energy, and free energy at 200, 300 and 400 °C with each gas at 1 bar, in eV": {"rev-vdW-DF2": [-52.07, -50.04, -49.5, -48.96], "r²SCAN+rVV10": [-57.48, -55.45, -54.91, -54.37], "optB88-vdW": [-56.62, -54.59, -54.05, -53.5], "RPBE": [-42.8, -40.77, -40.23, -39.68]}, "agreement": "The functionals agree on the sign at 300 °C, where they differ by up to 14.68 eV, or 30% of its mean size."}, "Al(CH3CH(CH2)CH3)3": {"reaction": "15 CuAl2(s) + Al(CH3CH(CH2)CH3)3(g) → 4 Al4C3(s) + 15 CuAl(s) + 27/2 H2(g)", "electronic energy, and free energy at 200, 300 and 400 °C with each gas at 1 bar, in eV": {"rev-vdW-DF2": [-0.11, -8.96, -10.18, -11.41], "r²SCAN+rVV10": [-1.22, -10.07, -11.29, -12.53], "optB88-vdW": [-2.21, -11.07, -12.28, -13.52], "RPBE": [4.14, -4.71, -5.93, -7.16]}, "agreement": "The functionals agree on the sign at 300 °C, where they differ by up to 6.35 eV, or 64% of its mean size."}}, "decomposition_in_the_gas": {"method": "Single points in Gaussian bases in our DFT code, on PBE0-D3(BJ) structures, for the single steps that a search with the learned potential OrbMol-v2 found likeliest. Saddles have transition-state theory's rates, and bonds that break without one a ceiling, from rejoining at every collision. The rates are for 10 Pa of the vapour in 100 Pa of N2, and are forward ones alone, so less is lost where the products rejoin. Surfaces, chains and routes of several steps aren't counted, and can be far faster. Against 5 measured rates of silanes' and aluminium alkyls' eliminations at high pressure, the rates were off by a mean factor of 18.1 in ωB97M-V, 19.8 in PBE0-D3(BJ) and 86.0 in r²SCAN-D4. As free-energy barriers, in ωB97M-V, 8 differences between them of over 0.2 eV (0.68 on average) were 29% off, and 100% had the right sign. So ωB97M-V missed our pass mark (tenfold, with differences under 50% off and 85% right in sign). No transition metal's rate was checked, nor the slowing at low pressure. These rates aren't in the simulation.", "Cu(hfac)2": {"fastest_at_400_°C": "Cu(hfac)2 → Cu(hfac) + hfac", "log10 of a ceiling on the calculated channels' forward rate per second at 200, 300 and 400 °C": {"ωB97M-V": [-12.0, -6.1, -2.0], "PBE0-D3(BJ)": [-12.3, -6.5, -2.4], "r²SCAN-D4": [-9.9, -5.6, -2.3], "ωB97M(2)": [-8.6, -3.4, 0.3]}}, "Al(CH3CH(CH2)CH3)3": {"fastest_at_400_°C": "Al(CH3CH(CH2)CH3)3 → AlH(CH3CH(CH2)CH3)2 + CH3C(CH2)CH3", "doubts": ["Some of these results are doubtful; see the notes after them."], "log10 of the calculated channels' forward rate per second at 200, 300 and 400 °C": {"ωB97M-V": [1.4, 3.6, 5.1], "PBE0-D3(BJ)": [2.2, 4.3, 5.7], "r²SCAN-D4": [3.6, 5.4, 6.4], "ωB97M(2)": [1.1, 3.3, 4.9], "CCSD(T)": [1.1, 3.3, 4.9]}, "notes_on_the_results": {"doubts": ["This molecule is one of the check's. At 140 °C and high pressure, ωB97M-V's rate for single molecules is 280 times too fast."]}}}}, "simulated_growth": {"about": "Simulated every 25 °C. Growth is the metal's atoms a nm² in the last cycle, and counts from 0.15. It's unlimited, as in chemical vapour deposition, if it's over 30 or if a dose of the precursor by itself still deposits over a quarter as much after 200 to 1,900 s of it, on the shared steps, which lack any traps or routes that this cycle's add. That deposit may then still be changing, by tenfold or more. What one reactant deposits otherwise is named at about that share, and etching is a net loss of the metal. Such rates assume an endless supply of gas. Self-limited growth needn't be saturated, since the cycle may clear the residues that stop a reactant by itself. A window is where growth is self-limited, the metal's share of the deposit is within 9 at.% of the film's, the precursor doesn't go on depositing with its residues, and no foreign solid is named. One is named only if it's favoured at the end of every dose (in unlimited growth, of the precursor's), among the elements and the incomplete set of compounds, nearly all binary, that were calculated. The face also has to hold over one atom a nm² of each of its foreign elements, even if only in whole ligands, so a solid may be favoured within a window too. Of several, the one that gains most for each of its atoms is named, though another may be more stable. All four functionals put every checked deposition from a halide, a carbonyl or RuO4 too far uphill, by about half of its enthalpy's mean size, so a lack of growth, or etching, may be false even where they agree.", "doubt": "As the precursor lands, a ligand already lets go of much of its hold on the metal, so its binding includes that, and its first barriers aren't those of the whole molecule. Whether a search finds such a form is partly chance, and can make similar precursors' binding differ by over 2 eV. The precursor's carbon has no sink in the model's main runs, so any that stays shuts the face, and limits the growth by assumption. A lack of deposition by the precursor alone, or a window's upper end, is therefore no sign that it's stable. In the other limit, if its carbon can also become graphite with no barrier, which may be too easy, the precursor alone still stops up to 650 °C in rev-vdW-DF2. Other residues, or fragments that don't reach bare C, can still shut the face, so that is no sign of stability either. Near or below the simulated amounts of F*, DFT's layers rebuild the face or react, so their saturation is unsure, and a real face may go on reacting.", "rev-vdW-DF2": {"outcomes": {"50 to 175 °C": "no growth of CuAl2, with solid Al2O3 favoured; the co-reactant by itself, from the clean face, goes on depositing its own metal", "200 to 650 °C": "no growth of CuAl2, with solid C favoured; the co-reactant by itself, from the clean face, goes on depositing its own metal"}, "°C": [100, 150, 200, 250, 300, 350, 400], "Cu in a cycle": [0, 0, 0, 0, 0, 0, 0], "Al in a cycle": [0, 0, 0, 0, 0, 0, 0], "Cu from the precursor alone, with no sink for its carbon": [0, 0, 0, 0, 0, 0, 0], "Cu from the precursor alone, if its residues can form solids, and its carbon graphite, with no barrier": [0, 0, 0, 0, 0, 0, 0], "atoms from Al(CH3CH(CH2)CH3)3 alone, in one dose after a long exposure of the clean face": [3500, 58000, 550000, 3400000, 7800000, 7400000, 6700000], "still_changing_in_the_last_cycle": "625 °C", "C left in broken ligands by its first dose": [7.4, 5.6, 5.5, 5.5, 5.6, 5.9, 6.3], "at_400_°C_where_the_cycles_give_no_growth": {"left_on_each_nm2": {"F*": 7.4, "O*": 2.7, "Al*": 2.2, "Al(hfac)*": 2.0}, "most_limiting_step": "The face is still slowly filling with C and O, of which the doses remove less than they bring."}}, "r²SCAN+rVV10": {"outcomes": {"50 to 250 °C": "no growth of CuAl2, with solid Al2O3 favoured; the co-reactant by itself, from the clean face, goes on depositing its own metal", "275 to 650 °C": "no growth of CuAl2, with solid C favoured; the co-reactant by itself, from the clean face, goes on depositing its own metal"}, "°C": [100, 150, 200, 250, 300, 350, 400], "Cu in a cycle": [0, 0, 0, 0, 0, 0, 0], "Al in a cycle": [0, 0, 0, 0, 0, 0, 0], "Cu from the precursor alone, with no sink for its carbon": [0, 0, 0, 0, 0, 0, 0], "Cu from the precursor alone, if its residues can form solids, and its carbon graphite, with no barrier": [0, 0, 0, 0, 0, 0, 0], "atoms from Al(CH3CH(CH2)CH3)3 alone, in one dose after a long exposure of the clean face": [590, 12000, 28000, 150000, 840000, 3200000, 6400000], "C left in broken ligands by its first dose": [5.6, 5.3, 5.5, 5.6, 5.8, 6.2, 6.4], "at_400_°C_where_the_cycles_give_no_growth": {"left_on_each_nm2": {"F*": 7.7, "O*": 2.6, "Al(hfac)*": 2.0, "Al*": 1.9}}}, "optB88-vdW": {"outcomes": {"50 to 200 °C": "no growth of CuAl2, with solid Al2O3 favoured; the co-reactant by itself, from the clean face, goes on depositing its own metal", "225 to 650 °C": "no growth of CuAl2, with solid C favoured; the co-reactant by itself, from the clean face, goes on depositing its own metal"}, "°C": [100, 150, 200, 250, 300, 350, 400], "Cu in a cycle": [0, 0, 0, 0, 0, 0, 0], "Al in a cycle": [0, 0, 0, 0, 0, 0, 0], "Cu from the precursor alone, with no sink for its carbon": [0, 0, 0, 0, 0, 0, 0], "Cu from the precursor alone, if its residues can form solids, and its carbon graphite, with no barrier": [0, 0, 0, 0, 0, 0, 0], "atoms from Al(CH3CH(CH2)CH3)3 alone, in one dose after a long exposure of the clean face": [1800, 32000, 320000, 2100000, 7800000, 7400000, 7000000], "still_changing_in_the_last_cycle": "625 to 650 °C", "C left in broken ligands by its first dose": [6.2, 5.4, 5.5, 5.6, 5.8, 6.2, 6.4], "at_400_°C_where_the_cycles_give_no_growth": {"left_on_each_nm2": {"F*": 7.8, "O*": 2.6, "Al*": 2.4, "Al(hfac)*": 2.0}, "most_limiting_step": "The face is still slowly filling with O, of which the doses remove less than they bring."}}, "RPBE": {"outcomes": {"50 to 250 °C": "no growth of CuAl2, with solid Al2O3 favoured", "275 to 650 °C": "no growth of CuAl2, with solid C favoured"}, "°C": [100, 150, 200, 250, 300, 350, 400], "Cu in a cycle": [0, 0, 0, 0, 0, 0, 0], "Al in a cycle": [0, 0, 0, 0, 0, 0, 0], "Cu from the precursor alone, with no sink for its carbon": [0, 0, 0, 0, 0, 0, 0], "Cu from the precursor alone, if its residues can form solids, and its carbon graphite, with no barrier": [0, 0, 0, 0, 0, 0, 0], "C left in broken ligands by its first dose": [7.3, 5.4, 4.9, 4.9, 5.0, 5.4, 5.8], "at_400_°C_where_the_cycles_give_no_growth": {"left_on_each_nm2": {"F*": 6.4, "Al*": 4.7, "O*": 2.4, "CCCCC*": 1.2}, "most_limiting_step": "The face is still slowly filling with C, F and O, of which the doses remove less than they bring."}}, "rev-vdW-DF2, if every adsorbate crowds every other": {"50 to 225 °C": "no growth of CuAl2, with solid Al2O3 favoured; the co-reactant by itself, from the clean face, goes on depositing its own metal", "250 to 650 °C": "no growth of CuAl2, with solid C favoured; the co-reactant by itself, from the clean face, goes on depositing its own metal"}}, "one_simulated_cycle": {"about": "Cycle 100 of rev-vdW-DF2's simulation at 400 °C, on each nm². Only the largest amounts are given.", "doses": [{"dose": "Cu(hfac)2", "gases_given_off_less_taken_up": {}, "left_after_its_purge": {"F*": 7.4, "O*": 2.7, "Al*": 2.2, "Al(hfac)*": 2.0, "CCCCC*": 1.2, "Cu*": 0.054}, "change_in_solids": {}}, {"dose": "Al(CH3CH(CH2)CH3)3", "gases_given_off_less_taken_up": {}, "left_after_its_purge": {"F*": 7.4, "O*": 2.7, "Al*": 2.2, "Al(hfac)*": 2.0, "CCCCC*": 1.2, "Cu*": 0.054}, "change_in_solids": {}}]}, "simulated_window_up_to_400_°C": {"rev-vdW-DF2": "none", "r²SCAN+rVV10": "none", "optB88-vdW": "none", "RPBE": "none", "agreement": "No functional has one.", "rev-vdW-DF2, if every adsorbate crowds every other": "none"}}